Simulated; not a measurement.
{"formula": "BaPtBiAs", "space_group": "Cmcm", "property": "relaxed structure and formation energy", "method": {"name": "r²SCAN+rVV10", "program": "our DFT code"}, "notes": ["A learned potential took the relaxation's first steps, and DFT finished it. No distortion of lower symmetry was looked for, except any that an order of spins or orbitals brings, so the crystal may be unstable against one.", "The values with spin–orbit coupling rest on a further run, with no atom moved. All the others leave it out. In our tests on six compounds, our DFT code and VASP differed by 0.01 eV per atom on average in the coupling's effect on the formation energy.", "The hull is built from a list of measured and predicted phases of these elements, in the same method. Most of those were relaxed by a learned potential and then loosely by DFT, which in a few left the potential's cell as it was.", "In our tests the cohesive energies of 22 transition metals missed by 0.4 eV per atom on average, and a compound carries its elements' errors in proportion.", "Without spin–orbit coupling, which lowers free atoms of Tl, Pb, Bi and Po, the cohesive energy is too high.", "The states at the Fermi level are averaged over about 0.1 eV.", "The formation energy is relative to bcc Ba, fcc Pt, rhombohedral Bi and grey As.", "Our list of phases has no other structure of this formula, so none was compared."], "values": {"formation_energy_eV_per_atom": -0.87, "energy_above_hull_meV_per_atom": 21, "cohesive_energy_eV_per_atom": 4.36, "band_gap_eV": 0.0, "states_at_fermi_level_per_eV_per_atom": 0.32, "unenhanced_sommerfeld_coefficient_mJ_per_K2_per_mol_of_atoms": 0.75, "density_g_per_cm3": 9.52, "volume_Å3_per_atom": 26.88, "magnetic_order": "none", "formation_energy_with_spin_orbit_eV_per_atom": -0.856, "band_gap_with_spin_orbit_eV": 0.0, "states_at_fermi_level_with_spin_orbit_per_eV_per_atom": 0.37, "dimensions_of_bonding": 3, "is_polar": false, "nearest_neighbours_Å": {"Pt–As": 2.56, "Pt–Bi": 2.83, "Ba–Pt": 3.39}, "neighbours": {"Ba": "5 Pt (1 at 3.39 and 4 at 3.74 Å), 4 As (2 at 3.42 and 2 at 3.48 Å) and 6 Bi (4 at 3.62 and 2 at 3.93 Å)", "Pt": "4 As (2 at 2.56 and 2 at 2.57 Å), 1 Bi at 2.83 Å and 5 Ba (1 at 3.39 and 4 at 3.74 Å)", "Bi": "1 Pt at 2.83 Å, 2 Bi at 3.06 Å and 6 Ba (4 at 3.62 and 2 at 3.93 Å)", "As": "4 Pt (2 at 2.56 and 2 at 2.57 Å) and 4 Ba (2 at 3.42 and 2 at 3.48 Å) [AsPt₄Ba₄ triangular dodecahedron]"}, "shortest_distances_of_other_pairs_Å": {"Pt–Pt": 3.85}, "lowest_mixture_of_other_formulas": [{"formula": "BaPtAs", "space_group": "P2_13", "share_of_atoms": 0.3, "formation_energy_eV_per_atom": -1.148, "structure_is_from": "the Materials Project"}, {"formula": "BaPt4As6", "space_group": "C2/c", "share_of_atoms": 0.275, "formation_energy_eV_per_atom": -0.772, "structure_is_from": "the Materials Project"}, {"formula": "BaBi2", "space_group": "P2_1/m", "share_of_atoms": 0.225, "formation_energy_eV_per_atom": -0.817, "structure_is_by_analogy": true}, {"formula": "BaPtBi2", "space_group": "Cmcm", "share_of_atoms": 0.2, "formation_energy_eV_per_atom": -0.758, "structure_is_by_analogy": true}], "energy_above_that_mixture_meV_per_atom": 21}, "structure": {"cell": {"a": 4.761, "b": 18.682, "c": 4.834}, "sites": [["Ba", "4c", 0, 0.1172, 0.25], ["Pt", "4c", 0, 0.2986, 0.25], ["Bi", "4c", 0, 0.45, 0.25], ["As", "4c", 0, 0.7485, 0.25]], "relaxed_in": "r²SCAN+rVV10", "before_relaxation": {"source": "a calculated one from the Open Quantum Materials Database", "space_group": "Cmcm", "cell": {"a": 4.806, "b": 18.882, "c": 4.888}, "sites": [["Ba", "4c", 0, 0.1166, 0.25], ["Pt", "4c", 0, 0.2992, 0.25], ["Bi", "4c", 0, 0.4499, 0.25], ["As", "4c", 0, 0.7487, 0.25]]}}, "notes_on_the_results": {"notes": ["Through its 4 As, Ba shares a face with 1 Pt, edges with 4 Ba and 4 Pt, and corners with 4 Ba (Ba–As–Ba 88°) and 4 Pt. Through its 4 As, Pt shares a face with 1 Ba, edges with 4 Ba and 4 Pt, and corners with 4 Ba and 4 Pt (Pt–As–Pt 137 to 140°). That count leaves out Bi.", "No moments survive from a start with parallel spins."], "on_the_method": {"known_error": "On compounds with a large volume per atom in our tests, it missed measured formation enthalpies by 0.06 eV per atom and volumes by 1.7% on average. Its competing phases and elements may have used any of our builds. Put on one zero, their energies agreed within 0.13 meV per atom in nine of ten, but about one magnetic run in fifty ended in another state."}}, "run_times": {"relaxation_and_ground_state": ["The learned potential PET-MAD, first guess at the structure, which DFT may not use (8 atoms): 12 s on 4 vCPUs (AMD EPYC).", "Our DFT code, r²SCAN+rVV10 single point, 3 runs (8 atoms): from 12 s (160 k-points, light settings) to 19 s (160 k-points, spin-polarised, light settings) on 4 vCPUs (Intel Xeon), summing to 47 s.", "Our DFT code, r²SCAN+rVV10 single point (8 atoms, 450 k-points): 18 s on 16 vCPUs (Intel Xeon).", "Our DFT code, r²SCAN+rVV10 relaxation (8 atoms, 160 k-points, 6 steps): 17 s on 16 vCPUs (Intel Xeon).", "Our DFT code, r²SCAN+rVV10 single point with band energies (8 atoms, 216 k-points, bands at 202 k-points): 14 s on 16 vCPUs (Intel Xeon).", "Our DFT code, r²SCAN+rVV10 single point with density of states (8 atoms, 100 k-points, 800-point k-mesh for the density of states): 12 s on 16 vCPUs (AMD EPYC).", "Our DFT code, r²SCAN+rVV10+SOC single point with density of states (8 atoms, 100 k-points, 800-point k-mesh for the density of states): 23 s on 16 vCPUs (AMD EPYC).", "Together these used 26 vCPU-minutes."]}}